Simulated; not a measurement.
{"formula": "RbMgAsO4·6H2O", "space_group": "Pmn2_1", "property": "phonon spectrum", "method": {"name": "harmonic phonons by finite displacements in r²SCAN+rVV10", "program": "Our DFT code for the forces and phonopy 4.13 for the interpolation, with our own scripts for the force constants and sums", "known_error": "In our tests of r²SCAN, 11 of 136 crystals with a measured structure had an imaginary mode, and in 7 crystals whose lowest mode was at 20i to 73i cm⁻¹, VASP's lay within 9 cm⁻¹ of it."}, "notes": ["The force constants are from frozen waves at 8 distinct wavevectors, on a superlattice that is at least 12 Å across.", "The LO–TO splitting is from Born charges and ε∞ found by perturbation theory in our DFT code with r²SCAN.", "The optical frequencies at Γ are without the shift of the longitudinal modes.", "The zone's boundary is listed only where a wave doubles the cell.", "The dispersion's lines are in the reciprocal axes of the conventional cell, and run from Γ up to the wave that doubles the primitive cell. A point with * is interpolated, which is least sure for the lowest branches, and can make a real mode imaginary. At ζ = 0 the longitudinal modes have their shift for that direction. Only the lowest and the highest modes are listed, and … stands for the rest.", "A negative frequency is an imaginary one.", "Wavevectors q are in the reciprocal axes of the conventional cell.", "The remaining notes are on the crystal's structure and ground state.", "The gap in r²SCAN+rVV10 is typically 20 to 30% too narrow, by our tests."], "caution": "Some of these results are doubtful; see the notes after them.", "structure": {"cell": {"a": 6.858, "b": 6.162, "c": 11.398}, "sites": [["Rb", "2a", 0, 0.1627, 0.01], ["Mg", "2a", 0, 0.1069, 0.3526], ["H", "2a", 0, 0.6564, 0.3855], ["H", "2a", 0, 0.7729, 0.5117], ["H", "4b", 0.1153, 0.4863, 0.235], ["H", "4b", 0.1776, 0.6998, 0.9221], ["H", "4b", 0.1773, 0.9076, 0.7052], ["H", "4b", 0.204, 0.2805, 0.5396], ["H", "4b", 0.2409, 0.8541, 0.2194], ["As", "2a", 0, 0.5219, 0.7174], ["O", "2a", 0, 0.4213, 0.2757], ["O", "2a", 0, 0.5493, 0.8642], ["O", "2a", 0, 0.7701, 0.6523], ["O", "2a", 0, 0.7968, 0.4249], ["O", "4b", 0.2037, 0.3916, 0.6723], ["O", "4b", 0.2092, 0.0081, 0.2355], ["O", "4b", 0.2233, 0.2087, 0.4626]], "relaxed_in": "r²SCAN+rVV10", "starting_structure": "a calculated one from the Materials Project"}, "values": {"has_imaginary_modes": true, "most_imaginary_frequency_cm-1": -31, "most_imaginary_at": "Γ", "highest_frequency_cm-1": 3559, "optical_frequencies_at_gamma_cm-1": [-31, 12, 30, 41, 45, 62, 66, 69, 74, 83, 94, 96, 104, 112, 123, 131, 131, 134, 142, 145, 146, 158, 159, 165, 173, 174, 180, 209, 209, 223, 224, 228, 230, 232, 240, 245, 252, 257, 269, 273, 275, 288, 307, 313, 313, 323, 323, 328, 355, 358, 364, 373, 375, 379, 394, 396, 400, 409, 419, 423, 427, 456, 479, 483, 486, 487, 489, 569, 573, 716, 722, 742, 745, 748, 759, 771, 771, 783, 787, 788, 797, 799, 804, 806, 808, 813, 823, 830, 831, 838, 838, 848, 849, 858, 866, 892, 899, 913, 922, 927, 928, 933, 940, 962, 970, 974, 976, 979, 988, 991, 1002, 1666, 1667, 1677, 1686, 1694, 1698, 1703, 1704, 1718, 1719, 1733, 1740, 2950, 2950, 2979, 2997, 2998, 3006, 3033, 3049, 3057, 3066, 3107, 3111, 3136, 3149, 3164, 3165, 3170, 3220, 3221, 3228, 3296, 3303, 3544, 3548], "highest_longitudinal_frequency_at_gamma_cm-1": 3559, "frequencies_at_zone_boundary_cm-1": {"q = (0, 1/2, 0)": [-27, 10, 21, 43, 46, 47, 62, 67, 70, 72, 75, 80, 80, 87, 87, 101, 108, 113, 122, 124, 135, 142, 143, 144, 150, 157, 157, 158, 187, 200, 208, 215, 222, 226, 237, 237, 238, 243, 254, 264, 266, 271, 276, 276, 280, 286, 290, 304, 306, 321, 326, 333, 347, 373, 374, 388, 392, 396, 409, 410, 416, 418, 424, 428, 470, 475, 487, 489, 491, 494, 568, 571, 717, 720, 745, 749, 756, 759, 775, 775, 782, 784, 797, 798, 805, 806, 813, 816, 817, 819, 828, 833, 840, 846, 849, 851, 872, 872, 887, 888, 916, 917, 920, 925, 936, 936, 965, 967, 967, 970, 982, 988, 998, 1002, 1666, 1670, 1677, 1688, 1696, 1702, 1706, 1706, 1706, 1711, 1743, 1752, 2950, 2950, 2977, 2992, 2994, 3007, 3038, 3057, 3060, 3061, 3112, 3124, 3141, 3150, 3164, 3165, 3205, 3221, 3221, 3231, 3322, 3326, 3550, 3558], "q = (0, 0, 1/2)": [-22, -22, 25, 25, 29, 29, 52, 52, 66, 66, 72, 72, 84, 84, 99, 99, 120, 120, 127, 127, 135, 135, 150, 150, 159, 159, 169, 169, 176, 176, 206, 206, 228, 228, 228, 228, 234, 234, 247, 247, 269, 269, 285, 285, 296, 296, 314, 314, 324, 324, 335, 335, 360, 360, 386, 386, 388, 388, 400, 400, 416, 416, 421, 421, 474, 474, 485, 485, 488, 488, 571, 571, 720, 720, 742, 742, 762, 762, 771, 771, 784, 784, 791, 791, 805, 805, 808, 808, 829, 829, 831, 831, 844, 844, 849, 849, 862, 862, 895, 895, 918, 918, 930, 930, 939, 939, 966, 966, 975, 975, 988, 988, 1000, 1000, 1666, 1666, 1680, 1680, 1700, 1700, 1701, 1701, 1719, 1719, 1737, 1737, 2950, 2950, 2998, 2998, 3004, 3004, 3046, 3046, 3061, 3061, 3118, 3118, 3157, 3157, 3161, 3161, 3221, 3221, 3224, 3224, 3302, 3302, 3549, 3549], "q = (0, 1/2, 1/2)": [-22, -22, 36, 36, 40, 40, 64, 64, 67, 67, 75, 75, 88, 88, 99, 99, 116, 116, 117, 117, 138, 138, 146, 146, 155, 155, 161, 161, 187, 187, 216, 216, 223, 223, 230, 230, 248, 248, 250, 250, 264, 264, 279, 279, 286, 286, 303, 303, 314, 314, 324, 324, 364, 364, 382, 382, 384, 384, 413, 413, 417, 417, 437, 437, 464, 464, 491, 491, 492, 492, 570, 570, 719, 719, 744, 744, 762, 762, 774, 774, 783, 783, 801, 801, 807, 807, 809, 809, 818, 818, 831, 831, 845, 845, 848, 848, 872, 872, 888, 888, 918, 918, 921, 921, 937, 937, 967, 967, 968, 968, 984, 984, 1001, 1001, 1668, 1668, 1681, 1681, 1702, 1702, 1705, 1705, 1707, 1707, 1748, 1748, 2950, 2950, 2992, 2992, 2993, 2993, 3050, 3050, 3060, 3060, 3116, 3116, 3156, 3156, 3158, 3158, 3210, 3210, 3227, 3227, 3325, 3325, 3554, 3554], "q = (1/2, 0, 0)": [17, 17, 39, 39, 49, 49, 56, 56, 73, 73, 78, 78, 85, 85, 104, 104, 110, 110, 128, 128, 145, 145, 154, 154, 169, 169, 182, 182, 186, 186, 212, 212, 222, 222, 230, 230, 244, 244, 250, 250, 262, 262, 277, 277, 280, 280, 305, 305, 328, 328, 343, 343, 361, 361, 383, 383, 394, 394, 402, 402, 405, 405, 441, 441, 463, 463, 483, 483, 490, 490, 576, 576, 726, 726, 740, 740, 750, 750, 779, 779, 794, 794, 797, 797, 800, 800, 812, 812, 820, 820, 823, 823, 843, 843, 844, 844, 872, 872, 901, 901, 913, 913, 925, 925, 950, 950, 966, 966, 978, 978, 981, 981, 990, 990, 1666, 1666, 1687, 1687, 1696, 1696, 1704, 1704, 1722, 1722, 1727, 1727, 2972, 2972, 2989, 2989, 3017, 3017, 3035, 3035, 3091, 3091, 3109, 3109, 3145, 3145, 3158, 3158, 3189, 3189, 3246, 3246, 3301, 3301, 3545, 3545], "q = (1/2, 1/2, 1/2)": [28, 28, 35, 35, 45, 45, 56, 56, 71, 71, 81, 81, 91, 91, 96, 96, 117, 117, 124, 124, 156, 156, 162, 162, 165, 165, 174, 174, 187, 187, 206, 206, 215, 215, 221, 221, 238, 238, 239, 239, 259, 259, 268, 268, 309, 309, 319, 319, 326, 326, 344, 344, 352, 352, 370, 370, 382, 382, 402, 402, 421, 421, 430, 430, 470, 470, 483, 483, 496, 496, 572, 572, 729, 729, 736, 736, 759, 759, 783, 783, 792, 792, 796, 796, 804, 804, 809, 809, 820, 820, 825, 825, 840, 840, 854, 854, 877, 877, 894, 894, 911, 911, 922, 922, 945, 945, 962, 962, 971, 971, 982, 982, 990, 990, 1667, 1667, 1688, 1688, 1694, 1694, 1697, 1697, 1727, 1727, 1734, 1734, 2965, 2965, 2982, 2982, 3012, 3012, 3042, 3042, 3074, 3074, 3115, 3115, 3149, 3149, 3170, 3170, 3179, 3179, 3240, 3240, 3318, 3318, 3551, 3551], "q = (1/2, 1/2, 0)": [33, 33, 39, 39, 43, 43, 70, 70, 72, 72, 75, 75, 87, 87, 100, 100, 116, 116, 130, 130, 140, 140, 160, 160, 165, 165, 175, 175, 186, 186, 210, 210, 215, 215, 224, 224, 238, 238, 243, 243, 255, 255, 268, 268, 307, 307, 323, 323, 328, 328, 343, 343, 350, 350, 370, 370, 379, 379, 402, 402, 429, 429, 431, 431, 458, 458, 488, 488, 496, 496, 572, 572, 728, 728, 738, 738, 755, 755, 783, 783, 792, 792, 795, 795, 807, 807, 814, 814, 818, 818, 827, 827, 839, 839, 854, 854, 876, 876, 894, 894, 912, 912, 921, 921, 944, 944, 964, 964, 971, 971, 982, 982, 990, 990, 1667, 1667, 1688, 1688, 1693, 1693, 1699, 1699, 1725, 1725, 1735, 1735, 2965, 2965, 2982, 2982, 3011, 3011, 3043, 3043, 3074, 3074, 3113, 3113, 3155, 3155, 3163, 3163, 3182, 3182, 3240, 3240, 3318, 3318, 3551, 3551], "q = (1/2, 0, 1/2)": [33, 33, 35, 35, 45, 45, 59, 59, 68, 68, 75, 75, 86, 86, 107, 107, 112, 112, 128, 128, 142, 142, 156, 156, 165, 165, 184, 184, 187, 187, 206, 206, 226, 226, 234, 234, 238, 238, 247, 247, 273, 273, 274, 274, 280, 280, 306, 306, 323, 323, 342, 342, 360, 360, 382, 382, 395, 395, 403, 403, 413, 413, 431, 431, 468, 468, 483, 483, 490, 490, 575, 575, 726, 726, 739, 739, 755, 755, 778, 778, 791, 791, 797, 797, 800, 800, 810, 810, 821, 821, 824, 824, 841, 841, 845, 845, 872, 872, 901, 901, 912, 912, 928, 928, 948, 948, 964, 964, 978, 978, 982, 982, 991, 991, 1665, 1665, 1689, 1689, 1692, 1692, 1707, 1707, 1723, 1723, 1726, 1726, 2972, 2972, 2988, 2988, 3019, 3019, 3035, 3035, 3084, 3084, 3112, 3112, 3147, 3147, 3166, 3166, 3182, 3182, 3244, 3244, 3302, 3302, 3546, 3546]}, "dispersion_cm-1": {"(ζ, 0, 0)": {"ζ = 0": [-31, 0, 0, 0, 30, 32, 41, 45, 62, 66, 74, 74, 83, 94, 96, 104, 112, 123, "…", 3255, 3296, 3303, 3544, 3548], "ζ = 1/4*": [-14, 3, 31, 34, 38, 41, 47, 53, 67, 70, 74, 78, 82, 89, 102, "…", 3252, 3298, 3302, 3544, 3547], "ζ = 1/2": [17, 17, 39, 39, 49, 49, 56, 56, 73, 73, 78, 78, 85, 85, 104, 104, 110, 110, 128, 128, 145, 145, 154, 154, 169, 169, 182, 182, 186, 186, "…", 3158, 3158, 3189, 3189, 3246, 3246, 3301, 3301, 3545, 3545]}, "(0, ζ, 0)": {"ζ = 0": [-31, 0, 0, 0, 13, 30, 41, 48, 62, 66, 69, 74, 87, 94, 96, 104, 112, "…", 3244, 3296, 3322, 3544, 3559], "ζ = 1/4*": [-29, 13, 24, 31, 34, 40, 52, 64, 65, 70, 70, 77, 90, 92, 98, "…", 3231, 3310, 3325, 3547, 3559], "ζ = 1/2": [-27, 10, 21, 43, 46, 47, 62, 67, 70, 72, 75, 80, 80, 87, 87, "…", 3231, 3322, 3326, 3550, 3558]}, "(0, 0, ζ)": {"ζ = 0": [-31, 0, 0, 0, 13, 30, 42, 45, 64, 66, 69, 83, 83, 94, 96, 104, 112, "…", 3228, 3300, 3303, 3548, 3549], "ζ = 1/4*": [-29, -13, 16, 18, 29, 34, 41, 47, 62, 65, 68, 82, 83, 92, 95, "…", 3227, 3301, 3303, 3549, 3549], "ζ = 1/2": [-22, -22, 25, 25, 29, 29, 52, 52, 66, 66, 72, 72, 84, 84, 99, 99, 120, 120, 127, 127, 135, 135, 150, 150, 159, 159, 169, 169, 176, 176, "…", 3161, 3161, 3221, 3221, 3224, 3224, 3302, 3302, 3549, 3549]}}, "density_of_states": {"bin_width_cm-1": 200, "percent_of_modes": [20, 19, 9, 8, 20, 0, 0, 0, 8, 0, 0, 0, 0, 0, 3, 9, 3, 1], "percent_imaginary": 0.3}, "mean_frequency_cm-1": null, "zero_point_energy_meV_per_atom": null, "vibrational_entropy_J_per_K_mol_atoms": null, "isochoric_heat_capacity_J_per_K_mol_atoms": null}, "ground_state": {"method": "r²SCAN+rVV10", "program": "our DFT code", "energy_above_hull_meV_per_atom": 0, "magnetic_order": "none"}, "notes_on_the_results": {"notes": ["There are imaginary modes at 4 of the 8 wavevectors that were calculated. The lowest calculated mode is 31i cm⁻¹ at Γ. It has 70% of its kinetic energy on O and 14% on As, and moves the atoms mostly along a. O moves furthest. So the crystal would distort at 0 K, unless zero-point motion prevents it. Heat can make such a structure stable, which harmonic phonons can't show.", "The sums over the modes don't count as values, since they need every mode to be real. With every imaginary mode, which is 0.3% of all, taken as a real one of the same size, the sums over the zone give a mean frequency of 998 cm⁻¹, a zero-point energy of 185.7 meV per atom, and at 298 K an entropy of 14.5 and a heat capacity of 12.4 J/(K·mol of atoms). The lowest gap in the spectrum runs from 499 to 568 cm⁻¹."]}, "run_times": {"this_property": ["Our DFT code, r²SCAN+rVV10 single point, 366 runs: from 6 s (50 atoms, 32 k-points) to 75 s (100 atoms, 16 k-points) on 16 vCPUs, summing to 2.0 h.", "Our DFT code, r²SCAN DFPT permittivity and Born charges with their ground state (50 atoms, 24 k-points, further k-points of its own for the field's response): 35 s on 16 vCPUs (Intel Xeon).", "phonopy, phonon spectrum and thermal properties from given force constants (50 atoms): 13 s on 4 vCPUs (AMD EPYC).", "phonopy, phonon density of states from given force constants (50 atoms): 4 s on 4 vCPUs (AMD EPYC).", "phonopy, phonon dispersion from given force constants (50 atoms): 2 s on 4 vCPUs (AMD EPYC).", "Together these used 32 vCPU-hours."]}}